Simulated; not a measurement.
{"material": "amorphous Sc₀.₆Sn₀.₄O₁.₇ on 4H-SiC", "family": "amorphous insulators on GaN and silicon carbide", "design": {"channel": "4H-SiC", "host": "Sc", "guest": "Sn", "share": 0.4, "nitrogen": 0}, "what": "one periodic stack of amorphous Sc₀.₆Sn₀.₄O₁.₇ and 4H-SiC(0001), with two interfaces", "formula": "Sc22Sn15C120H24O75Si120", "method": "Quenched from the melt with the learned potential PET-MAD, and partly relaxed in r²SCAN with the channel's inner planes held. The barriers use this stack's line-up, HSE06 edges for the channel, and dielectric-dependent PBE0 edges for the vibrating glass. The channel is two mirrored halves, whose backs are capped with hydrogen and face each other across a gap.", "check_against_measurements": {"summary": "Barriers for holes were compared with 18 photoemission values from three groups, mostly of simple oxides on GaN. A change of insulator within one group's values was 0.63 eV off, against 1.03 eV for predicting no change, but among the metal oxides alone it was hardly better than predicting no change. Barriers for electrons failed the same check (1.6 eV off, no better than no change), and oxynitrides, the interface's own dipole and the other properties are unchecked.", "properties": {"barrier for holes": {"bar": "missed, with an error in a change of 0.63 eV, where 0.5 was allowed and predicting no change gives 1.03", "least_change_taken_as_resolved": "0.65 eV"}}, "failed": {"barrier for electrons": "an error in a change of 1.63 eV, against a bar of 0.50 and 1.60 for predicting no change"}}, "known_limit": "Against 12 measured cases on GaN and SiC, ten of this method's conduction edges were within about 0.8 eV, as often high as low. MgO's was about 3 eV too low, and that of an oxide of Al and Ti 1.5 eV too high. So a change in the barrier for electrons between insulators was no better than predicting none.", "caveats": ["By our own rule, a cell is partly crystallised if its cations' strongest Bragg peak is over half a perfect crystal's. Glassy ones have 0.15 to 0.4 of it, and some lie between.", "The hybrid's gaps of these glasses can miss those of real films by about 2 eV either way. Silica's is 9.9 eV against a measured 8.9 (Afanas'ev and Stesmans, 2000), and MgO's barriers on GaN are 2.3 eV for holes and 0.1 for electrons, against a measured 1.2 and 2.8 (Supardan and colleagues, 2019)."], "quench_ps": 13.8, "partly_crystallised": false, "strongest_bragg_peak_of_the_cations": 0.297, "barriers_ev": {"electrons": null, "holes": null}, "r2scan_gap_at_one_k_point_ev": 0.005, "largest_force_left_ev_angstrom": 0.213, "structure_from_learned_potential": {"lattice_angstrom": [[9.228, 5.328, 0.0], [-9.228, 5.328, 0.0], [0.0, 0.0, 44.616]], "sites_fractional": [["Si", 0.9987, 0.4993, 0.6149], ["Si", 0.1639, 0.8323, 0.6145], ["Si", 0.0008, 0.0003, 0.6143], ["Si", 0.1653, 0.3339, 0.6137], ["Si", 0.3338, 0.6715, 0.6148], ["Si", 0.3299, 0.1665, 0.6161], ["Si", 0.4983, 0.5025, 0.6157], ["Si", 0.6658, 0.8358, 0.6145], ["Si", 0.4961, 0.0028, 0.6144], ["Si", 0.6667, 0.3327, 0.6166], ["Si", 0.8324, 0.6695, 0.6155], ["Si", 0.8341, 0.169, 0.6156], ["C", 0.1651, 0.6663, 0.6002], ["C", 0.3297, 0.0014, 0.6002], ["C", 0.1674, 0.1682, 0.5999], ["C", 0.3331, 0.503, 0.6004], ["C", 0.4997, 0.8368, 0.6], ["C", 0.4993, 0.3337, 0.602], ["C", 0.6644, 0.6674, 0.6005], ["C", 0.8336, 0.0019, 0.6007], ["C", 0.6662, 0.1678, 0.6006], ["C", 0.8314, 0.5, 0.6013], ["C", 0.9988, 0.8327, 0.5996], ["C", 0.9992, 0.3342, 0.5999], ["Si", 0.1662, 0.6664, 0.5582], ["Si", 0.3324, 0.0005, 0.5582], ["Si", 0.1671, 0.1667, 0.5581], ["Si", 0.3335, 0.5008, 0.5583], ["Si", 0.5, 0.8339, 0.5581], ["Si", 0.4999, 0.3332, 0.559], ["Si", 0.6661, 0.6666, 0.5584], ["Si", 0.8333, 0.0005, 0.5584], ["Si", 0.6667, 0.1671, 0.5585], ["Si", 0.8327, 0.4998, 0.5587], ["Si", 0.9997, 0.833, 0.558], ["Si", 0.9997, 0.3334, 0.5581], ["C", 0.1667, 0.5, 0.5438], ["C", 0.3333, 0.8333, 0.5438], ["C", 0.1667, 1.0, 0.5438], ["C", 0.3333, 0.3333, 0.5438], ["C", 0.5, 0.6667, 0.5438], ["C", 0.5, 0.1667, 0.5438], ["C", 0.6667, 0.5, 0.5438], ["C", 0.8333, 0.8333, 0.5438], ["C", 0.6667, 1.0, 0.5438], ["C", 0.8333, 0.3333, 0.5438], ["C", 0.0, 0.6667, 0.5438], ["C", 0.0, 0.1667, 0.5438], ["Si", 0.1667, 0.5, 0.5014], ["Si", 0.3333, 0.8333, 0.5014], ["Si", 0.1667, 1.0, 0.5014], ["Si", 0.3333, 0.3333, 0.5014], ["Si", 0.5, 0.6667, 0.5014], ["Si", 0.5, 0.1667, 0.5014], ["Si", 0.6667, 0.5, 0.5014], ["Si", 0.8333, 0.8333, 0.5014], ["Si", 0.6667, 1.0, 0.5014], ["Si", 0.8333, 0.3333, 0.5014], ["Si", 0.0, 0.6667, 0.5014], ["Si", 0.0, 0.1667, 0.5014], ["C", 0.1667, 0.6667, 0.4872], ["C", 0.3333, 0.0, 0.4872], ["C", 0.1667, 0.1667, 0.4872], ["C", 0.3333, 0.5, 0.4872], ["C", 0.5, 0.8333, 0.4872], ["C", 0.5, 0.3333, 0.4872], ["C", 0.6667, 0.6667, 0.4872], ["C", 0.8333, 0.0, 0.4872], ["C", 0.6667, 0.1667, 0.4872], ["C", 0.8333, 0.5, 0.4872], ["C", 0.0, 0.8333, 0.4872], ["C", 0.0, 0.3333, 0.4872], ["Si", 0.1667, 0.6667, 0.4449], ["Si", 0.3333, 0.0, 0.4449], ["Si", 0.1667, 0.1667, 0.4449], ["Si", 0.3333, 0.5, 0.4449], ["Si", 0.5, 0.8333, 0.4449], ["Si", 0.5, 0.3333, 0.4449], ["Si", 0.6667, 0.6667, 0.4449], ["Si", 0.8333, 0.0, 0.4449], ["Si", 0.6667, 0.1667, 0.4449], ["Si", 0.8333, 0.5, 0.4449], ["Si", 0.0, 0.8333, 0.4449], ["Si", 0.0, 0.3333, 0.4449], ["C", 1.0, 0.5, 0.4309], ["C", 0.1667, 0.8333, 0.4309], ["C", 0.0, 0.0, 0.4309], ["C", 0.1667, 0.3333, 0.4309], ["C", 0.3333, 0.6667, 0.4309], ["C", 0.3333, 0.1667, 0.4309], ["C", 0.5, 0.5, 0.4309], ["C", 0.6667, 0.8333, 0.4309], ["C", 0.5, 1.0, 0.4309], ["C", 0.6667, 0.3333, 0.4309], ["C", 0.8333, 0.6667, 0.4309], ["C", 0.8333, 0.1667, 0.4309], ["Si", 1.0, 0.5, 0.3885], ["Si", 0.1667, 0.8333, 0.3885], ["Si", 0.0, 0.0, 0.3885], ["Si", 0.1667, 0.3333, 0.3885], ["Si", 0.3333, 0.6667, 0.3885], ["Si", 0.3333, 0.1667, 0.3885], ["Si", 0.5, 0.5, 0.3885], ["Si", 0.6667, 0.8333, 0.3885], ["Si", 0.5, 1.0, 0.3885], ["Si", 0.6667, 0.3333, 0.3885], ["Si", 0.8333, 0.6667, 0.3885], ["Si", 0.8333, 0.1667, 0.3885], ["C", 0.1667, 0.6667, 0.3744], ["C", 0.3333, 0.0, 0.3744], ["C", 0.1667, 0.1667, 0.3744], ["C", 0.3333, 0.5, 0.3744], ["C", 0.5, 0.8333, 0.3744], ["C", 0.5, 0.3333, 0.3744], ["C", 0.6667, 0.6667, 0.3744], ["C", 0.8333, 0.0, 0.3744], ["C", 0.6667, 0.1667, 0.3744], ["C", 0.8333, 0.5, 0.3744], ["C", 0.0, 0.8333, 0.3744], ["C", 0.0, 0.3333, 0.3744], ["H", 0.1667, 0.6667, 0.3504], ["H", 0.3333, 0.0, 0.3504], ["H", 0.1667, 0.1667, 0.3504], ["H", 0.3333, 0.5, 0.3504], ["H", 0.5, 0.8333, 0.3504], ["H", 0.5, 0.3333, 0.3504], ["H", 0.6667, 0.6667, 0.3504], ["H", 0.8333, 0.0, 0.3504], ["H", 0.6667, 0.1667, 0.3504], ["H", 0.8333, 0.5, 0.3504], ["H", 0.0, 0.8333, 0.3504], ["H", 0.0, 0.3333, 0.3504], ["Si", 0.004, 0.5035, 0.9988], ["Si", 0.1686, 0.8383, 1.0], ["Si", 0.0022, 0.0025, 0.9988], ["Si", 0.1697, 0.3365, 0.999], ["Si", 0.3359, 0.6723, 0.9989], ["Si", 0.3345, 0.1722, 0.9995], ["Si", 0.505, 0.5079, 0.9986], ["Si", 0.6701, 0.8415, 0.9997], ["Si", 0.5023, 0.0042, 0.9998], ["Si", 0.6685, 0.337, 0.9979], ["Si", 0.8367, 0.6703, 0.9989], ["Si", 0.8368, 0.1726, 0.0005], ["C", 0.1686, 0.6707, 0.0138], ["C", 0.3357, 0.0047, 0.0138], ["C", 0.1679, 0.1702, 0.014], ["C", 0.336, 0.5044, 0.0133], ["C", 0.5018, 0.8374, 0.0141], ["C", 0.503, 0.3391, 0.0133], ["C", 0.67, 0.6731, 0.0134], ["C", 0.8362, 0.0053, 0.014], ["C", 0.6686, 0.1708, 0.0139], ["C", 0.8356, 0.5018, 0.0131], ["C", 0.0024, 0.8364, 0.0144], ["C", 0.0035, 0.3375, 0.0139], ["Si", 0.1667, 0.6672, 0.056], ["Si", 0.3336, 0.0008, 0.0561], ["Si", 0.1668, 0.1672, 0.056], ["Si", 0.3339, 0.5007, 0.0557], ["Si", 0.5002, 0.8338, 0.0562], ["Si", 0.5007, 0.3346, 0.0557], ["Si", 0.6672, 0.6677, 0.0558], ["Si", 0.8339, 0.0007, 0.0561], ["Si", 0.6669, 0.1675, 0.0561], ["Si", 0.8337, 0.5002, 0.0556], ["Si", 0.0003, 0.8337, 0.0561], ["Si", 0.0007, 0.3341, 0.0561], ["C", 0.1667, 0.5, 0.0704], ["C", 0.3333, 0.8333, 0.0704], ["C", 0.1667, 1.0, 0.0704], ["C", 0.3333, 0.3333, 0.0704], ["C", 0.5, 0.6667, 0.0704], ["C", 0.5, 0.1667, 0.0704], ["C", 0.6667, 0.5, 0.0704], ["C", 0.8333, 0.8333, 0.0704], ["C", 0.6667, 1.0, 0.0704], ["C", 0.8333, 0.3333, 0.0704], ["C", 0.0, 0.6667, 0.0704], ["C", 0.0, 0.1667, 0.0704], ["Si", 0.1667, 0.5, 0.1129], ["Si", 0.3333, 0.8333, 0.1129], ["Si", 0.1667, 1.0, 0.1129], ["Si", 0.3333, 0.3333, 0.1129], ["Si", 0.5, 0.6667, 0.1129], ["Si", 0.5, 0.1667, 0.1129], ["Si", 0.6667, 0.5, 0.1129], ["Si", 0.8333, 0.8333, 0.1129], ["Si", 0.6667, 1.0, 0.1129], ["Si", 0.8333, 0.3333, 0.1129], ["Si", 0.0, 0.6667, 0.1129], ["Si", 0.0, 0.1667, 0.1129], ["C", 0.1667, 0.6667, 0.127], ["C", 0.3333, 0.0, 0.127], ["C", 0.1667, 0.1667, 0.127], ["C", 0.3333, 0.5, 0.127], ["C", 0.5, 0.8333, 0.127], ["C", 0.5, 0.3333, 0.127], ["C", 0.6667, 0.6667, 0.127], ["C", 0.8333, 0.0, 0.127], ["C", 0.6667, 0.1667, 0.127], ["C", 0.8333, 0.5, 0.127], ["C", 0.0, 0.8333, 0.127], ["C", 0.0, 0.3333, 0.127], ["Si", 0.1667, 0.6667, 0.1693], ["Si", 0.3333, 0.0, 0.1693], ["Si", 0.1667, 0.1667, 0.1693], ["Si", 0.3333, 0.5, 0.1693], ["Si", 0.5, 0.8333, 0.1693], ["Si", 0.5, 0.3333, 0.1693], ["Si", 0.6667, 0.6667, 0.1693], ["Si", 0.8333, 0.0, 0.1693], ["Si", 0.6667, 0.1667, 0.1693], ["Si", 0.8333, 0.5, 0.1693], ["Si", 0.0, 0.8333, 0.1693], ["Si", 0.0, 0.3333, 0.1693], ["C", 1.0, 0.5, 0.1833], ["C", 0.1667, 0.8333, 0.1833], ["C", 0.0, 0.0, 0.1833], ["C", 0.1667, 0.3333, 0.1833], ["C", 0.3333, 0.6667, 0.1833], ["C", 0.3333, 0.1667, 0.1833], ["C", 0.5, 0.5, 0.1833], ["C", 0.6667, 0.8333, 0.1833], ["C", 0.5, 1.0, 0.1833], ["C", 0.6667, 0.3333, 0.1833], ["C", 0.8333, 0.6667, 0.1833], ["C", 0.8333, 0.1667, 0.1833], ["Si", 1.0, 0.5, 0.2257], ["Si", 0.1667, 0.8333, 0.2257], ["Si", 0.0, 0.0, 0.2257], ["Si", 0.1667, 0.3333, 0.2257], ["Si", 0.3333, 0.6667, 0.2257], ["Si", 0.3333, 0.1667, 0.2257], ["Si", 0.5, 0.5, 0.2257], ["Si", 0.6667, 0.8333, 0.2257], ["Si", 0.5, 1.0, 0.2257], ["Si", 0.6667, 0.3333, 0.2257], ["Si", 0.8333, 0.6667, 0.2257], ["Si", 0.8333, 0.1667, 0.2257], ["C", 0.1667, 0.6667, 0.2399], ["C", 0.3333, 0.0, 0.2399], ["C", 0.1667, 0.1667, 0.2399], ["C", 0.3333, 0.5, 0.2399], ["C", 0.5, 0.8333, 0.2399], ["C", 0.5, 0.3333, 0.2399], ["C", 0.6667, 0.6667, 0.2399], ["C", 0.8333, 0.0, 0.2399], ["C", 0.6667, 0.1667, 0.2399], ["C", 0.8333, 0.5, 0.2399], ["C", 0.0, 0.8333, 0.2399], ["C", 0.0, 0.3333, 0.2399], ["H", 0.1667, 0.6667, 0.2639], ["H", 0.3333, 0.0, 0.2639], ["H", 0.1667, 0.1667, 0.2639], ["H", 0.3333, 0.5, 0.2639], ["H", 0.5, 0.8333, 0.2639], ["H", 0.5, 0.3333, 0.2639], ["H", 0.6667, 0.6667, 0.2639], ["H", 0.8333, 0.0, 0.2639], ["H", 0.6667, 0.1667, 0.2639], ["H", 0.8333, 0.5, 0.2639], ["H", 0.0, 0.8333, 0.2639], ["H", 0.0, 0.3333, 0.2639], ["O", 0.4653, 0.3045, 0.768], ["Sc", 0.3502, 0.3618, 0.933], ["O", 0.7159, 0.0408, 0.8575], ["O", 0.661, 0.3089, 0.7193], ["O", 0.873, 0.1296, 0.9068], ["Sn", 0.3253, 0.0407, 0.8173], ["O", 0.7524, 0.6085, 0.7122], ["O", 0.1724, 0.8415, 0.9627], ["O", 0.3384, 0.7902, 0.7075], ["Sn", 0.3975, 0.4138, 0.7961], ["O", 0.0726, 0.3703, 0.8555], ["O", 0.1402, 0.2231, 0.7124], ["Sn", 0.3176, 0.388, 0.6795], ["O", 0.7428, 0.9902, 0.7513], ["Sc", 0.2653, 0.5011, 0.8768], ["O", 0.8908, 0.8325, 0.8001], ["O", 0.101, 0.7176, 0.762], ["Sc", 0.9755, 0.8323, 0.9354], ["Sc", 0.3647, 0.0553, 0.931], ["O", 0.3982, 0.5498, 0.8271], ["O", 0.5994, 0.776, 0.7084], ["O", 0.2691, 0.0135, 0.7735], ["Sn", 0.6697, 0.1359, 0.7394], ["O", 0.3066, 0.0608, 0.7123], ["Sc", 0.7505, 0.7555, 0.6828], ["O", 0.5511, 0.5968, 0.7662], ["O", 0.7942, 0.5253, 0.767], ["Sn", 0.8705, 0.2613, 0.868], ["O", 0.9282, 0.9147, 0.7045], ["O", 0.5959, 0.4658, 0.8174], ["O", 0.0045, 0.4989, 0.7103], ["O", 0.4368, 0.258, 0.9097], ["Sc", 0.5575, 0.793, 0.7506], ["O", 0.7035, 0.7692, 0.8533], ["Sc", 0.6634, 0.697, 0.8154], ["O", 0.0125, 0.9982, 0.6498], ["O", 0.1712, 0.3351, 0.9623], ["Sn", 0.7353, 0.3998, 0.8054], ["O", 0.4419, 0.5398, 0.9045], ["O", 0.325, 0.8618, 0.9096], ["O", 0.1616, 0.8265, 0.651], ["Sc", 0.8453, 0.327, 0.68], ["O", 0.8419, 0.1868, 0.6516], ["Sc", 0.659, 0.3298, 0.9182], ["O", 0.5787, 0.1144, 0.9101], ["Sn", 0.0176, 0.0576, 0.8096], ["O", 0.6663, 0.3332, 0.9616], ["Sn", 0.0033, 0.7283, 0.7988], ["Sn", 0.3475, 0.7153, 0.8141], ["Sc", 0.5996, 0.6951, 0.928], ["O", 0.8478, 0.3632, 0.9031], ["O", 0.5081, 0.5191, 0.962], ["O", 0.4743, 0.9811, 0.8239], ["Sn", 0.9327, 0.065, 0.7296], ["O", 0.0365, 0.7036, 0.9095], ["O", 0.1477, 0.8506, 0.8291], ["Sc", 0.9358, 0.621, 0.7287], ["O", 0.8037, 0.7952, 0.9116], ["O", 0.1606, 0.5189, 0.9113], ["Sc", 0.1245, 0.9588, 0.6795], ["O", 0.3296, 0.7349, 0.8601], ["O", 0.5954, 0.8396, 0.8003], ["O", 0.66, 0.8373, 0.651], ["O", 0.5063, 0.0105, 0.963], ["O", 0.021, 0.5024, 0.9622], ["Sc", 0.4918, 0.9368, 0.8766], ["Sc", 0.1222, 0.3984, 0.7316], ["O", 0.1634, 0.3317, 0.6498], ["O", 0.3369, 0.6825, 0.9626], ["O", 0.0946, 0.7862, 0.7067], ["O", 0.9974, 0.4963, 0.6517], ["O", 0.828, 0.6794, 0.6512], ["O", 0.481, 0.9451, 0.7545], ["O", 0.8965, 0.1458, 0.8059], ["Sc", 0.1697, 0.8316, 0.8783], ["O", 0.8412, 0.1819, 0.9634], ["Sc", 0.1675, 0.6555, 0.6806], ["O", 0.9194, 0.5543, 0.8229], ["Sc", 0.4997, 0.176, 0.6825], ["O", 0.2585, 0.513, 0.7012], ["O", 0.1888, 0.2915, 0.9018], ["Sc", 0.2142, 0.1464, 0.8784], ["O", 0.9992, 0.993, 0.9631], ["Sn", 0.2786, 0.8883, 0.7385], ["O", 0.3376, 0.6893, 0.6511], ["O", 0.6868, 0.211, 0.7815], ["Sc", 0.2709, 0.1919, 0.7445], ["Sc", 0.5118, 0.861, 0.679], ["O", 0.4845, 0.0069, 0.6504], ["O", 0.2454, 0.3754, 0.7647], ["Sc", 0.0223, 0.3236, 0.9307], ["Sn", 0.6825, 0.0314, 0.9361], ["O", 0.1581, 0.9882, 0.9073], ["O", 0.6666, 0.8566, 0.9629], ["O", 0.6685, 0.3213, 0.6538], ["O", 0.6106, 0.0716, 0.6974], ["O", 0.0171, 0.0324, 0.8547], ["O", 0.3341, 0.1766, 0.9632], ["O", 0.328, 0.1647, 0.6537], ["O", 0.8951, 0.2335, 0.7229], ["O", 0.5987, 0.8687, 0.9055], ["Sn", 0.6057, 0.4618, 0.7392], ["Sn", 0.6847, 0.0595, 0.8122], ["O", 0.4906, 0.503, 0.6524], ["O", 0.8395, 0.6725, 0.9631], ["O", 0.0603, 0.077, 0.7642], ["O", 0.4337, 0.3495, 0.7095], ["Sn", 0.1782, 0.679, 0.9366], ["Sc", 0.8138, 0.9289, 0.8793], ["O", 0.7273, 0.2628, 0.8371], ["O", 0.2548, 0.1947, 0.8178], ["O", 0.3369, 0.0498, 0.8627]]}, "structure_after_r2scan": {"lattice_angstrom": [[9.228, 5.328, 0.0], [-9.228, 5.328, 0.0], [0.0, 0.0, 44.616]], "sites_fractional": [["Si", 0.9968, 0.4965, 0.615], ["Si", 0.1637, 0.8299, 0.6149], ["Si", 0.0025, 1.0, 0.6145], ["Si", 0.1637, 0.3317, 0.613], ["Si", 0.3316, 0.6678, 0.6147], ["Si", 0.3303, 0.1676, 0.6158], ["Si", 0.4989, 0.5014, 0.6159], ["Si", 0.6652, 0.8336, 0.6149], ["Si", 0.4949, 0.9999, 0.6145], ["Si", 0.665, 0.3295, 0.6168], ["Si", 0.8337, 0.6683, 0.6153], ["Si", 0.833, 0.1659, 0.6156], ["C", 0.1629, 0.6631, 0.6003], ["C", 0.328, 0.9995, 0.6005], ["C", 0.1663, 0.1662, 0.5994], ["C", 0.3323, 0.5003, 0.6004], ["C", 0.4977, 0.8334, 0.6002], ["C", 0.4991, 0.3328, 0.6018], ["C", 0.6642, 0.6655, 0.6007], ["C", 0.8325, 0.9988, 0.6009], ["C", 0.6641, 0.1644, 0.6006], ["C", 0.8294, 0.4969, 0.6014], ["C", 0.9985, 0.8308, 0.5996], ["C", 0.9966, 0.3311, 0.5997], ["Si", 0.1662, 0.6662, 0.5582], ["Si", 0.3324, 0.0005, 0.5583], ["Si", 0.1674, 0.1668, 0.5578], ["Si", 0.334, 0.5009, 0.5582], ["Si", 0.5002, 0.8339, 0.5582], ["Si", 0.5006, 0.3337, 0.5588], ["Si", 0.6665, 0.6666, 0.5584], ["Si", 0.8337, 0.0004, 0.5585], ["Si", 0.6668, 0.1669, 0.5585], ["Si", 0.8327, 0.4996, 0.5587], ["Si", 0.0003, 0.8333, 0.558], ["Si", 0.9996, 0.3333, 0.558], ["C", 0.1667, 0.5, 0.5438], ["C", 0.3333, 0.8333, 0.5438], ["C", 0.1667, 1.0, 0.5438], ["C", 0.3333, 0.3333, 0.5438], ["C", 0.5, 0.6667, 0.5438], ["C", 0.5, 0.1667, 0.5438], ["C", 0.6667, 0.5, 0.5438], ["C", 0.8333, 0.8333, 0.5438], ["C", 0.6667, 1.0, 0.5438], ["C", 0.8333, 0.3333, 0.5438], ["C", 0.0, 0.6667, 0.5438], ["C", 0.0, 0.1667, 0.5438], ["Si", 0.1667, 0.5, 0.5014], ["Si", 0.3333, 0.8333, 0.5014], ["Si", 0.1667, 1.0, 0.5014], ["Si", 0.3333, 0.3333, 0.5014], ["Si", 0.5, 0.6667, 0.5014], ["Si", 0.5, 0.1667, 0.5014], ["Si", 0.6667, 0.5, 0.5014], ["Si", 0.8333, 0.8333, 0.5014], ["Si", 0.6667, 1.0, 0.5014], ["Si", 0.8333, 0.3333, 0.5014], ["Si", 0.0, 0.6667, 0.5014], ["Si", 0.0, 0.1667, 0.5014], ["C", 0.1667, 0.6667, 0.4872], ["C", 0.3333, 0.0, 0.4872], ["C", 0.1667, 0.1667, 0.4872], ["C", 0.3333, 0.5, 0.4872], ["C", 0.5, 0.8333, 0.4872], ["C", 0.5, 0.3333, 0.4872], ["C", 0.6667, 0.6667, 0.4872], ["C", 0.8333, 0.0, 0.4872], ["C", 0.6667, 0.1667, 0.4872], ["C", 0.8333, 0.5, 0.4872], ["C", 0.0, 0.8333, 0.4872], ["C", 0.0, 0.3333, 0.4872], ["Si", 0.1667, 0.6667, 0.4449], ["Si", 0.3333, 0.0, 0.4449], ["Si", 0.1667, 0.1667, 0.4449], ["Si", 0.3333, 0.5, 0.4449], ["Si", 0.5, 0.8333, 0.4449], ["Si", 0.5, 0.3333, 0.4449], ["Si", 0.6667, 0.6667, 0.4449], ["Si", 0.8333, 0.0, 0.4449], ["Si", 0.6667, 0.1667, 0.4449], ["Si", 0.8333, 0.5, 0.4449], ["Si", 0.0, 0.8333, 0.4449], ["Si", 0.0, 0.3333, 0.4449], ["C", 1.0, 0.5, 0.4309], ["C", 0.1667, 0.8333, 0.4309], ["C", 0.0, 0.0, 0.4309], ["C", 0.1667, 0.3333, 0.4309], ["C", 0.3333, 0.6667, 0.4309], ["C", 0.3333, 0.1667, 0.4309], ["C", 0.5, 0.5, 0.4309], ["C", 0.6667, 0.8333, 0.4309], ["C", 0.5, 1.0, 0.4309], ["C", 0.6667, 0.3333, 0.4309], ["C", 0.8333, 0.6667, 0.4309], ["C", 0.8333, 0.1667, 0.4309], ["Si", 1.0, 0.5, 0.3885], ["Si", 0.1667, 0.8333, 0.3885], ["Si", 0.0, 0.0, 0.3885], ["Si", 0.1667, 0.3333, 0.3885], ["Si", 0.3333, 0.6667, 0.3885], ["Si", 0.3333, 0.1667, 0.3885], ["Si", 0.5, 0.5, 0.3885], ["Si", 0.6667, 0.8333, 0.3885], ["Si", 0.5, 1.0, 0.3885], ["Si", 0.6667, 0.3333, 0.3885], ["Si", 0.8333, 0.6667, 0.3885], ["Si", 0.8333, 0.1667, 0.3885], ["C", 0.1667, 0.6667, 0.3744], ["C", 0.3333, 0.0, 0.3744], ["C", 0.1667, 0.1667, 0.3744], ["C", 0.3333, 0.5, 0.3744], ["C", 0.5, 0.8333, 0.3744], ["C", 0.5, 0.3333, 0.3744], ["C", 0.6667, 0.6667, 0.3744], ["C", 0.8333, 0.0, 0.3744], ["C", 0.6667, 0.1667, 0.3744], ["C", 0.8333, 0.5, 0.3744], ["C", 0.0, 0.8333, 0.3744], ["C", 0.0, 0.3333, 0.3744], ["H", 0.1667, 0.6667, 0.3504], ["H", 0.3333, 0.0, 0.3504], ["H", 0.1667, 0.1667, 0.3504], ["H", 0.3333, 0.5, 0.3504], ["H", 0.5, 0.8333, 0.3504], ["H", 0.5, 0.3333, 0.3504], ["H", 0.6667, 0.6667, 0.3504], ["H", 0.8333, 0.0, 0.3504], ["H", 0.6667, 0.1667, 0.3504], ["H", 0.8333, 0.5, 0.3504], ["H", 0.0, 0.8333, 0.3504], ["H", 0.0, 0.3333, 0.3504], ["Si", 0.0044, 0.5013, 0.9984], ["Si", 0.1685, 0.8353, 0.9995], ["Si", 0.0024, 0.0002, 0.9985], ["Si", 0.1706, 0.3345, 0.999], ["Si", 0.3355, 0.6706, 0.9984], ["Si", 0.3344, 0.1677, 0.9994], ["Si", 0.5031, 0.5031, 0.9993], ["Si", 0.6702, 0.8378, 0.0003], ["Si", 0.5044, 0.0015, 0.0001], ["Si", 0.6703, 0.3344, 0.9983], ["Si", 0.8354, 0.6667, 0.9995], ["Si", 0.8381, 0.17, 0.9999], ["C", 0.1679, 0.6679, 0.0136], ["C", 0.3358, 0.0009, 0.0136], ["C", 0.1676, 0.1668, 0.0138], ["C", 0.3348, 0.5024, 0.0134], ["C", 0.5012, 0.8337, 0.0142], ["C", 0.5021, 0.3345, 0.0133], ["C", 0.6681, 0.6688, 0.0138], ["C", 0.8361, 0.0022, 0.0141], ["C", 0.6695, 0.1676, 0.014], ["C", 0.8357, 0.4988, 0.0134], ["C", 0.0018, 0.8334, 0.0142], ["C", 0.0032, 0.3347, 0.0136], ["Si", 0.167, 0.6671, 0.0558], ["Si", 0.3339, 0.0004, 0.056], ["Si", 0.167, 0.167, 0.0559], ["Si", 0.3339, 0.5009, 0.0557], ["Si", 0.5003, 0.8334, 0.0562], ["Si", 0.5009, 0.334, 0.0557], ["Si", 0.6671, 0.6673, 0.056], ["Si", 0.8344, 0.0008, 0.0561], ["Si", 0.6676, 0.1674, 0.0561], ["Si", 0.8343, 0.5001, 0.0557], ["Si", 0.0008, 0.8338, 0.056], ["Si", 0.0009, 0.334, 0.0559], ["C", 0.1667, 0.5, 0.0704], ["C", 0.3333, 0.8333, 0.0704], ["C", 0.1667, 1.0, 0.0704], ["C", 0.3333, 0.3333, 0.0704], ["C", 0.5, 0.6667, 0.0704], ["C", 0.5, 0.1667, 0.0704], ["C", 0.6667, 0.5, 0.0704], ["C", 0.8333, 0.8333, 0.0704], ["C", 0.6667, 1.0, 0.0704], ["C", 0.8333, 0.3333, 0.0704], ["C", 0.0, 0.6667, 0.0704], ["C", 0.0, 0.1667, 0.0704], ["Si", 0.1667, 0.5, 0.1129], ["Si", 0.3333, 0.8333, 0.1129], ["Si", 0.1667, 1.0, 0.1129], ["Si", 0.3333, 0.3333, 0.1129], ["Si", 0.5, 0.6667, 0.1129], ["Si", 0.5, 0.1667, 0.1129], ["Si", 0.6667, 0.5, 0.1129], ["Si", 0.8333, 0.8333, 0.1129], ["Si", 0.6667, 1.0, 0.1129], ["Si", 0.8333, 0.3333, 0.1129], ["Si", 0.0, 0.6667, 0.1129], ["Si", 0.0, 0.1667, 0.1129], ["C", 0.1667, 0.6667, 0.127], ["C", 0.3333, 0.0, 0.127], ["C", 0.1667, 0.1667, 0.127], ["C", 0.3333, 0.5, 0.127], ["C", 0.5, 0.8333, 0.127], ["C", 0.5, 0.3333, 0.127], ["C", 0.6667, 0.6667, 0.127], ["C", 0.8333, 0.0, 0.127], ["C", 0.6667, 0.1667, 0.127], ["C", 0.8333, 0.5, 0.127], ["C", 0.0, 0.8333, 0.127], ["C", 0.0, 0.3333, 0.127], ["Si", 0.1667, 0.6667, 0.1693], ["Si", 0.3333, 0.0, 0.1693], ["Si", 0.1667, 0.1667, 0.1693], ["Si", 0.3333, 0.5, 0.1693], ["Si", 0.5, 0.8333, 0.1693], ["Si", 0.5, 0.3333, 0.1693], ["Si", 0.6667, 0.6667, 0.1693], ["Si", 0.8333, 0.0, 0.1693], ["Si", 0.6667, 0.1667, 0.1693], ["Si", 0.8333, 0.5, 0.1693], ["Si", 0.0, 0.8333, 0.1693], ["Si", 0.0, 0.3333, 0.1693], ["C", 1.0, 0.5, 0.1833], ["C", 0.1667, 0.8333, 0.1833], ["C", 0.0, 0.0, 0.1833], ["C", 0.1667, 0.3333, 0.1833], ["C", 0.3333, 0.6667, 0.1833], ["C", 0.3333, 0.1667, 0.1833], ["C", 0.5, 0.5, 0.1833], ["C", 0.6667, 0.8333, 0.1833], ["C", 0.5, 1.0, 0.1833], ["C", 0.6667, 0.3333, 0.1833], ["C", 0.8333, 0.6667, 0.1833], ["C", 0.8333, 0.1667, 0.1833], ["Si", 1.0, 0.5, 0.2257], ["Si", 0.1667, 0.8333, 0.2257], ["Si", 0.0, 0.0, 0.2257], ["Si", 0.1667, 0.3333, 0.2257], ["Si", 0.3333, 0.6667, 0.2257], ["Si", 0.3333, 0.1667, 0.2257], ["Si", 0.5, 0.5, 0.2257], ["Si", 0.6667, 0.8333, 0.2257], ["Si", 0.5, 1.0, 0.2257], ["Si", 0.6667, 0.3333, 0.2257], ["Si", 0.8333, 0.6667, 0.2257], ["Si", 0.8333, 0.1667, 0.2257], ["C", 0.1667, 0.6667, 0.2399], ["C", 0.3333, 0.0, 0.2399], ["C", 0.1667, 0.1667, 0.2399], ["C", 0.3333, 0.5, 0.2399], ["C", 0.5, 0.8333, 0.2399], ["C", 0.5, 0.3333, 0.2399], ["C", 0.6667, 0.6667, 0.2399], ["C", 0.8333, 0.0, 0.2399], ["C", 0.6667, 0.1667, 0.2399], ["C", 0.8333, 0.5, 0.2399], ["C", 0.0, 0.8333, 0.2399], ["C", 0.0, 0.3333, 0.2399], ["H", 0.1667, 0.6667, 0.2639], ["H", 0.3333, 0.0, 0.2639], ["H", 0.1667, 0.1667, 0.2639], ["H", 0.3333, 0.5, 0.2639], ["H", 0.5, 0.8333, 0.2639], ["H", 0.5, 0.3333, 0.2639], ["H", 0.6667, 0.6667, 0.2639], ["H", 0.8333, 0.0, 0.2639], ["H", 0.6667, 0.1667, 0.2639], ["H", 0.8333, 0.5, 0.2639], ["H", 0.0, 0.8333, 0.2639], ["H", 0.0, 0.3333, 0.2639], ["O", 0.439, 0.2709, 0.7662], ["Sc", 0.3546, 0.3409, 0.9335], ["O", 0.7004, 0.0043, 0.8573], ["O", 0.6471, 0.28, 0.7191], ["O", 0.8712, 0.0996, 0.9061], ["Sn", 0.2988, 0.0252, 0.8175], ["O", 0.7337, 0.5727, 0.7117], ["O", 0.1692, 0.8353, 0.9623], ["O", 0.3254, 0.757, 0.7101], ["Sn", 0.3709, 0.3806, 0.7934], ["O", 0.0705, 0.3022, 0.8574], ["O", 0.1192, 0.1838, 0.7089], ["Sn", 0.3106, 0.3573, 0.677], ["O", 0.7198, 0.9525, 0.7479], ["Sc", 0.2756, 0.4899, 0.8782], ["O", 0.8652, 0.7947, 0.7966], ["O", 0.0817, 0.6891, 0.7625], ["Sc", 0.9601, 0.8208, 0.9355], ["Sc", 0.4039, 0.0652, 0.9326], ["O", 0.3841, 0.5203, 0.8246], ["O", 0.5726, 0.7389, 0.7068], ["O", 0.2439, 0.983, 0.7736], ["Sn", 0.6527, 0.1053, 0.74], ["O", 0.2856, 0.027, 0.7115], ["Sc", 0.71, 0.7033, 0.6811], ["O", 0.5288, 0.565, 0.7648], ["O", 0.774, 0.4894, 0.7668], ["Sn", 0.8628, 0.2214, 0.868], ["O", 0.8942, 0.8689, 0.7017], ["O", 0.5694, 0.4251, 0.816], ["O", 0.9934, 0.4713, 0.7105], ["O", 0.4749, 0.2632, 0.9136], ["Sc", 0.5301, 0.7593, 0.7482], ["O", 0.6926, 0.7228, 0.8528], ["Sc", 0.6364, 0.6584, 0.8146], ["O", 0.0198, 0.9999, 0.6499], ["O", 0.1752, 0.3326, 0.9625], ["Sn", 0.7182, 0.3699, 0.8059], ["O", 0.4383, 0.5203, 0.9046], ["O", 0.3154, 0.8784, 0.906], ["O", 0.1585, 0.8166, 0.6514], ["Sc", 0.8345, 0.3148, 0.6794], ["O", 0.8343, 0.1749, 0.6518], ["Sc", 0.6867, 0.3325, 0.9188], ["O", 0.5985, 0.109, 0.9106], ["Sn", 0.9792, 0.0225, 0.8023], ["O", 0.6722, 0.3266, 0.9622], ["Sn", 0.9876, 0.7022, 0.7995], ["Sn", 0.3389, 0.6929, 0.8146], ["Sc", 0.5832, 0.6744, 0.9306], ["O", 0.8677, 0.3465, 0.9017], ["O", 0.5004, 0.5063, 0.9629], ["O", 0.4507, 0.9695, 0.828], ["Sn", 0.9049, 0.0297, 0.7238], ["O", 0.0326, 0.7003, 0.9104], ["O", 0.132, 0.8255, 0.8297], ["Sc", 0.9187, 0.59, 0.7292], ["O", 0.7759, 0.7528, 0.9131], ["O", 0.1665, 0.5167, 0.9105], ["Sc", 0.0923, 0.92, 0.6803], ["O", 0.3513, 0.7064, 0.8606], ["O", 0.57, 0.8108, 0.8015], ["O", 0.654, 0.8274, 0.6513], ["O", 0.5145, 0.0047, 0.9632], ["O", 0.0207, 0.4993, 0.9618], ["Sc", 0.4844, 0.9053, 0.8778], ["Sc", 0.1047, 0.3626, 0.7283], ["O", 0.1578, 0.3254, 0.6489], ["O", 0.3361, 0.6822, 0.9619], ["O", 0.0784, 0.7526, 0.7071], ["O", 0.9903, 0.4863, 0.6517], ["O", 0.8337, 0.6761, 0.6511], ["O", 0.4615, 0.9161, 0.7565], ["O", 0.8615, 0.1142, 0.8007], ["Sc", 0.1402, 0.8475, 0.8783], ["O", 0.8448, 0.1753, 0.9627], ["Sc", 0.1576, 0.6294, 0.6814], ["O", 0.8993, 0.5282, 0.8233], ["Sc", 0.4866, 0.1559, 0.6829], ["O", 0.2496, 0.4808, 0.6996], ["O", 0.1875, 0.2775, 0.9051], ["Sc", 0.1398, 0.1381, 0.8706], ["O", 0.9968, 0.9885, 0.9628], ["Sn", 0.2616, 0.8596, 0.7391], ["O", 0.3293, 0.6782, 0.6512], ["O", 0.6552, 0.1787, 0.782], ["Sc", 0.246, 0.1575, 0.7424], ["Sc", 0.497, 0.8394, 0.6784], ["O", 0.4777, 0.9971, 0.6505], ["O", 0.2208, 0.3414, 0.7616], ["Sc", 0.0314, 0.3136, 0.9293], ["Sn", 0.693, 0.0183, 0.9359], ["O", 0.05, 0.953, 0.8964], ["O", 0.6683, 0.8486, 0.9635], ["O", 0.6624, 0.3116, 0.654], ["O", 0.5804, 0.0371, 0.6991], ["O", 0.9657, 0.9969, 0.8462], ["O", 0.3322, 0.1645, 0.963], ["O", 0.3331, 0.1774, 0.6533], ["O", 0.8735, 0.2018, 0.7211], ["O", 0.5869, 0.8468, 0.9075], ["Sn", 0.5879, 0.4282, 0.7391], ["Sn", 0.6566, 0.031, 0.8132], ["O", 0.494, 0.5029, 0.653], ["O", 0.8325, 0.6623, 0.9639], ["O", 0.0292, 0.0375, 0.7587], ["O", 0.4203, 0.3177, 0.7081], ["Sn", 0.173, 0.6736, 0.9358], ["Sc", 0.8022, 0.8847, 0.8786], ["O", 0.7272, 0.2381, 0.8374], ["O", 0.2145, 0.1684, 0.8122], ["O", 0.2829, 0.0627, 0.8611]]}, "definitions": "The barrier for holes is the channel's valence edge less the insulator's, and that for electrons is the insulator's conduction edge less the channel's. By our own rule, the glass's valence edge passes over one filled level for every 20 anions, which in oxides usually puts it 0.2 to 0.7 eV under the highest, and with nitrogen can put it further. Its conduction edge passes over up to as many empty levels that are spread over fewer than ten atoms.", "notes_on_the_results": {"why_null": "Most of this design's stacks have no gap, so charge can cross their interfaces and pin the line-up. The mean barriers are left null, as are those of each stack with no gap."}, "run_times": ["r²SCAN and HSE06 on the channel's crystal (8 atoms): 8 s on 16 vCPUs (Intel Xeon).", "melt, quench and vibrations of the glass with PET-MAD, 6 runs (108 atoms): 2,103 to 2,204 s each on 4 vCPUs (AMD EPYC).", "r²SCAN relaxation of the glass in the DFT code, 6 runs (108 atoms): 97 to 537 s each on 16 vCPUs (AMD EPYC).", "levels of the glass in the DFT code, once with HSE06 and twice with dielectric-dependent PBE0, 6 runs (108 atoms): 332 to 601 s each on 16 vCPUs (AMD EPYC, Intel Xeon).", "melt and quench of the insulator on the channel with PET-MAD, 10 runs (280 atoms): 701 to 1,412 s each on 16 vCPUs (AMD EPYC, Intel Xeon).", "r²SCAN relaxation of the stack in the DFT code, 10 runs (376 atoms): 295 to 664 s each on 16 vCPUs (AMD EPYC, Intel Xeon)."]}